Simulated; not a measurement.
{"formula": "CaYAgSe2S", "space_group": "Cmcm", "property": "Bader charges", "method": {"name": "r²SCAN, with Bader's analysis of the density", "program": "our DFT code", "known_error": "In our tests on over 100 crystals, our DFT code's and VASP's mean charges of an element differed by 0.01 e in the median, and by about 0.3 e at most, in perchlorates, where our DFT code's match a calculation with all the electrons."}, "notes": ["A Bader charge is not an oxidation state: in a salt it's usually smaller, and in an alloy it also counts how the atoms share the space.", "Our own script averages the atoms' charges, and gives any maximum of the density on a bond between two like atoms of a non-metal or metalloid to those atoms.", "The remaining notes are on the crystal's structure and ground state.", "r²SCAN puts Cu's and Ag's filled d levels too high, so such a compound's gap is typically 0.6 to 1.1 eV too narrow, and can close."], "values": {"mean_charges_e": {"Ag": 0.14, "Ca": 1.56, "Y": 1.97, "Se": -1.21, "S": -1.24}, "mean_basin_volumes_Å3": {"Ag": 19.5, "Ca": 14.6, "Y": 14.8, "Se": 32.6, "S": 26.5}}, "structure": {"cell": {"a": 4.064, "b": 13.317, "c": 10.394}, "sites": [["Ag", "4c", 0, 0.4796, 0.25], ["Ca", "4c", 0, 0.7457, 0.25], ["Y", "4a", 0, 0, 0], ["Se", "8f", 0, 0.3535, 0.06], ["S", "4c", 0, 0.0934, 0.25]], "relaxed_in": "r²SCAN", "starting_structure": "a calculated one from the Open Quantum Materials Database"}, "ground_state": {"method": "r²SCAN", "program": "our DFT code", "energy_above_hull_meV_per_atom": 73, "magnetic_order": "none"}, "run_times": {"this_property": ["Our DFT code, r²SCAN single point with Bader charges (12 atoms, 144 k-points): 22 s on 4 vCPUs (AMD EPYC)."]}}